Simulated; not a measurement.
{"material": "amorphous Nb₀.₈Hf₀.₂O₂.₄ on 4H-SiC", "family": "amorphous insulators on GaN and silicon carbide", "design": {"channel": "4H-SiC", "host": "Nb", "guest": "Hf", "share": 0.2, "nitrogen": 0}, "what": "one cell of amorphous Nb₀.₈Hf₀.₂O₂.₄", "formula": "Hf6Nb24O72", "method": "Quenched from the melt with the learned potential PET-MAD, which also gave the vibrations, and relaxed with its cell in r²SCAN (our DFT code). The gap with vibrations is from one snapshot, so its difference from the gap at rest is noisy. A gap is at Γ. It passes over one filled level for every 20 anions, and up to as many empty ones that are spread over fewer than ten atoms. The number of empty levels that are passed over is 0 in r²SCAN, 0 in HSE06, and in dielectric-dependent PBE0 0 at rest and 1 in the snapshot. So those four gaps may not all end on the same level. With no empty level passed over in each, and the same filled ones, the gaps would be 3.25, 4.26, 5.09 and 4.96 eV. Our DFT code is version 0.2.0, and VASP is version 6.6.1, in our patched build r10. PET-MAD gives forces in two ways, as the gradient of its energy and by a quicker direct prediction, which needn't agree with it. This cell was quenched with the gradient, and the glasses in the method's own check against measurements with the direct forces. The optical permittivity is from r²SCAN in VASP.", "check_against_measurements": {"summary": "Barriers for holes were compared with 18 photoemission values from three groups, mostly of simple oxides on GaN. A change of insulator within one group's values was 0.63 eV off, against 1.03 eV for predicting no change, but among the metal oxides alone it was hardly better than predicting no change. Barriers for electrons failed the same check (1.6 eV off, no better than no change), and oxynitrides, the interface's own dipole and the other properties are unchecked.", "properties": {"barrier for holes": {"bar": "missed, with an error in a change of 0.63 eV, where 0.5 was allowed and predicting no change gives 1.03", "least_change_taken_as_resolved": "0.65 eV"}}, "failed": {"barrier for electrons": "an error in a change of 1.63 eV, against a bar of 0.50 and 1.60 for predicting no change"}}, "known_limit": "Against 12 measured cases on GaN and SiC, ten of this method's conduction edges were within about 0.8 eV, as often high as low. MgO's was about 3 eV too low, and that of an oxide of Al and Ti 1.5 eV too high. So a change in the barrier for electrons between insulators was no better than predicting none.", "caveats": ["By our own rule, a cell is partly crystallised if its cations' strongest Bragg peak is over half a perfect crystal's. Glassy ones have 0.15 to 0.4 of it, and some lie between.", "The hybrid's gaps of these glasses can miss those of real films by about 2 eV either way. Silica's is 9.9 eV against a measured 8.9 (Afanas'ev and Stesmans, 2000), and MgO's barriers on GaN are 2.3 eV for holes and 0.1 for electrons, against a measured 1.2 and 2.8 (Supardan and colleagues, 2019)."], "quench_ps": 13.8, "partly_crystallised": false, "density_g_cm3": 4.433, "optical_permittivity_zz": 3.895, "gap_ev": {"r2scan": 3.251, "hse06": 4.264, "dielectric_dependent_pbe0": 5.089, "dielectric_dependent_pbe0_with_vibrations": 5.192}, "cations": {"Hf": {"anions_around": 5.333, "median_bond_angstrom": 2.038}, "Nb": {"anions_around": 5.292, "median_bond_angstrom": 1.929}}, "largest_force_left_ev_angstrom": 0.052, "structure_from_learned_potential": {"lattice_angstrom": [[11.874, 0.0, 0.0], [0.0, 11.874, 0.0], [0.0, 0.0, 11.874]], "sites_fractional": [["Hf", 0.5081, 0.1291, 0.4029], ["Nb", 0.0242, 0.2462, 0.4232], ["O", 0.4777, 0.2211, 0.7301], ["O", 0.9838, 0.9025, 0.5256], ["Nb", 0.8767, 0.4436, 0.0479], ["O", 0.9918, 0.3495, 0.6723], ["O", 0.2895, 0.6244, 0.8693], ["Nb", 0.0777, 0.5166, 0.3296], ["O", 0.0739, 0.9273, 0.3112], ["O", 0.2562, 0.4758, 0.0342], ["Hf", 0.9658, 0.1588, 0.9873], ["O", 0.0685, 0.0432, 0.9053], ["O", 0.2161, 0.7642, 0.3913], ["O", 0.8727, 0.6326, 0.0299], ["Nb", 0.8558, 0.3585, 0.7455], ["Nb", 0.0476, 0.8485, 0.6568], ["O", 0.0477, 0.4564, 0.0148], ["O", 0.946, 0.8106, 0.7661], ["O", 0.8233, 0.8302, 0.947], ["O", 0.9054, 0.2114, 0.8362], ["Nb", 0.4328, 0.5749, 0.8186], ["O", 0.1291, 0.3856, 0.2424], ["O", 0.6324, 0.0451, 0.804], ["O", 0.6652, 0.1052, 0.4783], ["O", 0.4349, 0.0408, 0.1455], ["O", 0.2397, 0.8918, 0.9315], ["O", 0.3471, 0.8029, 0.5743], ["O", 0.4217, 0.5965, 0.1271], ["Hf", 0.4779, 0.1018, 0.8383], ["O", 0.1118, 0.2392, 0.0171], ["Nb", 0.8392, 0.9382, 0.0663], ["Nb", 0.8817, 0.6696, 0.1944], ["O", 0.7393, 0.2425, 0.7186], ["Nb", 0.7772, 0.1017, 0.7852], ["Nb", 0.3227, 0.9323, 0.0575], ["O", 0.8247, 0.0491, 0.9356], ["O", 0.3109, 0.2623, 0.1332], ["O", 0.8876, 0.2922, 0.0718], ["O", 0.3652, 0.0021, 0.7453], ["Nb", 0.5525, 0.9145, 0.1829], ["Nb", 0.2727, 0.648, 0.1217], ["O", 0.2142, 0.9817, 0.4742], ["O", 0.5009, 0.3638, 0.0773], ["O", 0.6663, 0.6496, 0.4923], ["Nb", 0.5571, 0.5012, 0.0936], ["O", 0.1663, 0.9443, 0.7025], ["O", 0.4842, 0.2664, 0.4956], ["O", 0.5341, 0.1681, 0.9841], ["O", 0.9903, 0.3997, 0.41], ["O", 0.5422, 0.2089, 0.2506], ["Nb", 0.2086, 0.0346, 0.8441], ["O", 0.939, 0.5145, 0.204], ["Nb", 0.1419, 0.5501, 0.9092], ["Nb", 0.3249, 0.9535, 0.5911], ["O", 0.0148, 0.6169, 0.8412], ["O", 0.2027, 0.1767, 0.7683], ["Nb", 0.1825, 0.352, 0.097], ["O", 0.7851, 0.465, 0.6586], ["O", 0.7651, 0.6549, 0.778], ["Nb", 0.0736, 0.8096, 0.4046], ["O", 0.9968, 0.679, 0.3319], ["O", 0.1686, 0.4302, 0.8092], ["O", 0.5455, 0.9811, 0.3196], ["O", 0.9387, 0.048, 0.1142], ["O", 0.4422, 0.024, 0.5273], ["O", 0.5322, 0.6535, 0.7248], ["O", 0.2941, 0.8013, 0.1516], ["Hf", 0.5817, 0.6462, 0.349], ["O", 0.5482, 0.7714, 0.2408], ["Nb", 0.4603, 0.2017, 0.12], ["O", 0.4288, 0.4282, 0.7846], ["O", 0.1484, 0.6693, 0.0262], ["O", 0.2239, 0.0106, 0.167], ["O", 0.194, 0.5907, 0.2413], ["O", 0.6983, 0.9557, 0.1326], ["O", 0.1692, 0.5466, 0.4514], ["O", 0.1191, 0.227, 0.5374], ["O", 0.56, 0.4558, 0.6039], ["O", 0.3389, 0.1184, 0.3446], ["O", 0.1002, 0.1693, 0.307], ["Nb", 0.875, 0.6995, 0.8708], ["Hf", 0.1619, 0.3147, 0.6889], ["Hf", 0.6611, 0.5834, 0.6412], ["O", 0.9092, 0.8227, 0.155], ["O", 0.8567, 0.4366, 0.8854], ["O", 0.7222, 0.4735, 0.0758], ["O", 0.424, 0.6286, 0.4213], ["O", 0.5342, 0.5675, 0.9445], ["O", 0.7904, 0.9181, 0.4072], ["O", 0.828, 0.0181, 0.6622], ["Nb", 0.4542, 0.3418, 0.6292], ["Nb", 0.2978, 0.6525, 0.5096], ["O", 0.3315, 0.0799, 0.9459], ["O", 0.7493, 0.6707, 0.2604], ["Nb", 0.2047, 0.0498, 0.3171], ["O", 0.2991, 0.3573, 0.6059], ["Nb", 0.7993, 0.0332, 0.4951], ["O", 0.9007, 0.1537, 0.4466], ["O", 0.5828, 0.5144, 0.2532], ["O", 0.4706, 0.8752, 0.0379], ["O", 0.3262, 0.5877, 0.6396], ["O", 0.1126, 0.7332, 0.5802]]}, "structure_after_r2scan": {"lattice_angstrom": [[11.744, -0.012, -0.244], [-0.012, 12.496, -0.025], [-0.244, -0.025, 11.372]], "sites_fractional": [["Hf", 0.5347, 0.1092, 0.4075], ["Nb", 0.0417, 0.2877, 0.3833], ["O", 0.4827, 0.23, 0.7381], ["O", 0.9311, 0.0235, 0.5222], ["Nb", 0.8595, 0.4211, 0.0582], ["O", 0.9859, 0.3294, 0.7018], ["O", 0.2961, 0.6078, 0.9245], ["Nb", 0.0892, 0.5352, 0.3383], ["O", 0.0891, 0.9531, 0.3282], ["O", 0.231, 0.4442, 0.0467], ["Hf", 0.9602, 0.1539, 0.0189], ["O", 0.0657, 0.0677, 0.9082], ["O", 0.1887, 0.7611, 0.4], ["O", 0.8552, 0.6435, 0.0216], ["Nb", 0.8393, 0.335, 0.7514], ["Nb", 0.9819, 0.9208, 0.6479], ["O", 0.0111, 0.4416, 0.9863], ["O", 0.9557, 0.8084, 0.7488], ["O", 0.8967, 0.8407, 0.9687], ["O", 0.8834, 0.2059, 0.8696], ["Nb", 0.4237, 0.5605, 0.8243], ["O", 0.1327, 0.3858, 0.2703], ["O", 0.6243, 0.0404, 0.809], ["O", 0.7021, 0.1048, 0.4628], ["O", 0.4536, 0.0247, 0.132], ["O", 0.2326, 0.905, 0.9083], ["O", 0.3218, 0.8117, 0.5837], ["O", 0.4132, 0.5813, 0.1417], ["Hf", 0.476, 0.1092, 0.8378], ["O", 0.1032, 0.245, 0.0341], ["Nb", 0.8675, 0.9273, 0.0965], ["Nb", 0.8745, 0.6562, 0.1887], ["O", 0.7437, 0.2138, 0.7086], ["Nb", 0.7748, 0.0911, 0.8125], ["Nb", 0.3273, 0.9266, 0.0417], ["O", 0.8141, 0.0489, 0.9798], ["O", 0.3211, 0.2365, 0.1463], ["O", 0.8838, 0.283, 0.1051], ["O", 0.356, 0.0196, 0.733], ["Nb", 0.5652, 0.8965, 0.1742], ["Nb", 0.2747, 0.6428, 0.0983], ["O", 0.2363, 0.0212, 0.4788], ["O", 0.4948, 0.3482, 0.1052], ["O", 0.6705, 0.6471, 0.5051], ["Nb", 0.5481, 0.4813, 0.1146], ["O", 0.126, 0.9706, 0.6924], ["O", 0.4948, 0.2412, 0.4993], ["O", 0.544, 0.1746, 0.9858], ["O", 0.9953, 0.4265, 0.4189], ["O", 0.5727, 0.1893, 0.2536], ["Nb", 0.1964, 0.0485, 0.8354], ["O", 0.9353, 0.5118, 0.1929], ["Nb", 0.1172, 0.527, 0.9164], ["Nb", 0.3406, 0.959, 0.5815], ["O", 0.0015, 0.6051, 0.825], ["O", 0.2063, 0.19, 0.7689], ["Nb", 0.1963, 0.3252, 0.1283], ["O", 0.7768, 0.4474, 0.6662], ["O", 0.7711, 0.6645, 0.7741], ["Nb", 0.0506, 0.8154, 0.363], ["O", 0.9879, 0.6562, 0.337], ["O", 0.1761, 0.4438, 0.7928], ["O", 0.5855, 0.9771, 0.3063], ["O", 0.9824, 0.028, 0.1252], ["O", 0.4755, 0.9933, 0.5212], ["O", 0.5392, 0.6293, 0.7453], ["O", 0.2874, 0.7889, 0.1211], ["Hf", 0.5826, 0.647, 0.3546], ["O", 0.5341, 0.7705, 0.2508], ["Nb", 0.4734, 0.1815, 0.1285], ["O", 0.42, 0.4248, 0.7797], ["O", 0.1173, 0.6415, 0.0279], ["O", 0.2373, 0.9953, 0.1628], ["O", 0.1943, 0.5873, 0.2341], ["O", 0.7074, 0.8878, 0.1083], ["O", 0.1797, 0.5608, 0.4723], ["O", 0.1048, 0.2489, 0.5219], ["O", 0.5513, 0.4519, 0.5938], ["O", 0.3685, 0.1043, 0.3294], ["O", 0.1341, 0.1874, 0.2817], ["Nb", 0.892, 0.7066, 0.8635], ["Hf", 0.1607, 0.3191, 0.6846], ["Hf", 0.6632, 0.5698, 0.6506], ["O", 0.9403, 0.8045, 0.2025], ["O", 0.8086, 0.404, 0.8977], ["O", 0.714, 0.4635, 0.1026], ["O", 0.4267, 0.644, 0.4391], ["O", 0.5246, 0.5416, 0.9609], ["O", 0.8303, 0.9859, 0.2767], ["O", 0.8603, 0.998, 0.7295], ["Nb", 0.4561, 0.3356, 0.6192], ["Nb", 0.3007, 0.6659, 0.5233], ["O", 0.3325, 0.0782, 0.9444], ["O", 0.741, 0.6645, 0.2579], ["Nb", 0.2185, 0.0615, 0.307], ["O", 0.3001, 0.3517, 0.5905], ["Nb", 0.8393, 0.0768, 0.4001], ["O", 0.9051, 0.2108, 0.3582], ["O", 0.5738, 0.5087, 0.2805], ["O", 0.4684, 0.8626, 0.0213], ["O", 0.3234, 0.6097, 0.6673], ["O", 0.9911, 0.8262, 0.5131]]}, "run_times": ["r²SCAN and HSE06 on the channel's crystal in our DFT code (8 atoms): 8 s on 16 vCPUs (Intel Xeon).", "melt and quench of the insulator on the channel with PET-MAD, 10 runs (265 atoms): 871 to 1,780 s each on 16 vCPUs (AMD EPYC, Intel Xeon).", "r²SCAN relaxation of the stack in our DFT code, 10 runs (361 atoms): 284 to 570 s each on 16 vCPUs (Intel Xeon).", "melt, quench and vibrations of the glass with PET-MAD, on its energy's gradient, 6 runs (102 atoms): 3,603 to 4,443 s each on 4 vCPUs (AMD EPYC).", "r²SCAN relaxation of the glass in our DFT code, 6 runs (102 atoms): 138 to 469 s each on 16 vCPUs (AMD EPYC, Intel Xeon).", "levels of the glass in our DFT code, once with HSE06 and twice with dielectric-dependent PBE0, 6 runs (102 atoms): 282 to 791 s each on 16 vCPUs (AMD EPYC, Intel Xeon)."]}